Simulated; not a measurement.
{"formula": "KZn4P3", "space_group": "R-3m", "property": "point defect", "of": {"defect": "P vacancy", "site": ["P", "6c", 0, 0, 0.265]}, "method": {"name": "DD-RSH-CAM supercell at one k-point, with the atoms held where r²SCAN left them after a search in PBEsol, and corrected for its size", "program": "VASP 6.6.1, with our DFT code for the band gap and the permittivities, and pydefect 0.10.1 for the correction", "known_error": "Seven anion vacancies' levels were 0.2 eV from measured ones on average."}, "notes": ["A shallow level's depth isn't the hybrid's own, since the model takes its mass and permittivity from the study in r²SCAN."], "caution": "Some of these results are doubtful; see the notes after them.", "values": {"host_band_gap_eV": 1.41, "stable_charges": [1, 0], "further_charges_may_be_stable": true, "transition_levels": [{"charges": "+1/0", "above_valence_band_eV": 1.41, "below_conduction_band_eV": 0.0, "kind": "shallow donor"}]}, "structure": {"cell": {"a": 4.015, "c": 34.23}, "sites": [["K", "3a", 0, 0, 0], ["Zn", "6c", 0, 0, 0.1964], ["Zn", "6c", 0, 0, 0.4134], ["P", "3b", 0, 0, 0.5], ["P", "6c", 0, 0, 0.265]], "relaxed_in": "r²SCAN", "starting_structure": "a measured one from the Crystallography Open Database"}, "ground_state": {"method": "r²SCAN", "program": "our DFT code", "energy_above_hull_meV_per_atom": 0, "magnetic_order": "none"}, "notes_on_the_results": {"notes": ["Charges from +3 to +1 were calculated, in a supercell of 56 atoms whose images lie 10.6 Å apart. There, at one mean-value k-point, away from Γ, VASP relaxed eight defect structures with PBEsol, and then, with r²SCAN, the best at each charge that the defect held. A relaxation stops, often at its first step in the second functional, once it is predicted to gain under 4 meV more in the first or 8 meV in the second, and that gain is counted. One that runs out of steps may have up to 50 meV left. The size correction (after Kumagai and Oba) uses a static permittivity of 18 to 29 by axis. Of two sites it is on the one that is lowest at a charge of +3, by 0.42 eV in PBEsol. Its other charges were started only there, and on another site its levels may differ.", "VASP then ran DD-RSH-CAM on two of the defect's structures and on the perfect cell, with the atoms held. Those are the states that were stable in r²SCAN or might become so, and the hybrid hasn't tested any other charge. The valence-band top is the perfect cell's highest level, moved by r²SCAN's step from its k-point to the true top, and the gap of 1.4 eV is DD-RSH-CAM's by our DFT code. DD-RSH-CAM's share of exact exchange falls from 100% at short range to 11% at long range, which is the inverse of the crystal's electronic permittivity, and is half way between at 0.4 Å.", "As the Fermi level rises through the gap, the defect's charge seems to go from +1 to 0. (+1/0) is shallow: no supercell had that charge, and a hydrogen-like model with a calculated band mass of 0.34 free-electron masses binds it by under 0.01 eV. No negative state was found to be stable in the gap.", "Counting from the valence-band top, the study from r²SCAN's energies, in HSE06's gap of 1.2 eV, has (+1/0) shallow, under 0.01 eV from the conduction-band bottom by a hydrogen-like model.", "At a charge of +1, its 4 nearest Zn (at first 2.35 Å away) move by up to 0.3 Å outwards and 0.8 Å inwards.", "No run was made at a charge of 0, so a deeper state there isn't ruled out. No run was made at a negative charge, since the search stops where PBEsol shows no level of the defect's own for more electrons, so such a state isn't ruled out.", "The study in r²SCAN has these doubts, which the hybrid hasn't tested. With the Fermi level at the conduction-band bottom, Zn on P's site and a distant vacancy of Zn together cost 2.5 eV less, so there this vacancy may turn into such a pair. A separate search, for the crystal's doping limits, found this defect lower, with a formation energy at the valence-band top of 1.84 eV at a charge of −1, 2.84 eV at −2 and 3.89 eV at −3, though perhaps on another site. So a stable charge or a level may be missing or wrong here.", "The remaining notes are on the crystal's structure and ground state.", "Learned potentials relaxed some other structures of this formula and put them higher, and DFT didn't calculate them, so one may still be lower.", "At its size, the gap in r²SCAN is typically 20 to 40% too narrow, by our tests, and can be under half the real one."]}, "run_times": {"this_property": ["Our DFT code, r²SCAN DFPT permittivity and Born charges with their ground state (8 atoms, 169 k-points, 512-point k-mesh for the density and further k-points of its own for the field's response): 44 s on 16 vCPUs (AMD EPYC).", "Our DFT code, RPA@r²SCAN dielectric matrix at one q-point with its ground state (8 atoms, 4 k-points, 665 empty bands, 150 eV screening cutoff): 12 s on 16 vCPUs (Intel Xeon).", "Our DFT code, DD-RSH-CAM single point (8 atoms, 98 k-points): 33 s on 16 vCPUs (Intel Xeon).", "Our DFT code, DD-RSH-CAM's screened stand-in single point with band energies (8 atoms, 98 k-points, bands at 1 k-point): 22 s on 16 vCPUs (AMD EPYC).", "Our DFT code, r²SCAN single point (8 atoms, 100 k-points): 7 s on 4 vCPUs (Intel Xeon).", "Our DFT code, HSE06 single point with band energies (8 atoms, 98 k-points, bands at 1 k-point): 18 s on 16 vCPUs (AMD EPYC).", "Our DFT code, r²SCAN single point with band energies (8 atoms, 98 k-points, bands at 4 k-points): 7 s on 4 vCPUs (Intel Xeon).", "Our DFT code, r²SCAN DFPT Γ-point phonons, permittivity and Born charges with their ground state (8 atoms, 169 k-points, 512-point k-mesh for the density and further k-points of its own for the field's response): 2.1 min on 16 vCPUs (Intel Xeon).", "pydefect, finite-size charge corrections, 12 runs: 1 to 4 s each on 4 vCPUs, summing to 29 s.", "Its runs, timed or not, include those on the perfect crystal, and the semilocal search for the defect's structures."]}}